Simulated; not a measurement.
{"formula": "Ni15ZnAl4", "space_group": "P4/mmm", "property": "magnetic ground state among collinear orders", "method": {"name": "r²SCAN", "program": "dft", "known_error": "On metals of V to Ni other than oxides and halides in our tests, it told rightly whether a magnet has a net moment or is an antiferromagnet in 82 of 96, made strong magnets' net moments 14% too large on average, and gave moments to 13 of 22 that have no magnetic order. Its competing phases and elements may have used any of our builds. Put on one zero, their energies agreed within 0.13 meV per atom in nine of ten, but about one magnetic run in fifty ended in another state."}, "notes": ["The moments are spins alone, and a site's is that within a sphere whose radius is about 0.4 of its atom's shortest bond.", "A label such as Ni1 counts that element's sites, in the structure's order.", "Moments that are too large can reverse the polarisation's sign, as they do in iron.", "In our tests r²SCAN made most magnetic metals' net moments too large, a few by over half. A weak moment can be several times too large, and even a large one may not be real."], "caution": "Some of these results are doubtful; see the notes after them.", "structure": {"cell": {"a": 3.528, "c": 17.637}, "sites": [["Ni", "1a", 0, 0, 0], ["Ni", "2e", 0, 0.5, 0.5], ["Ni", "2g", 0, 0, 0.2006], ["Ni", "2g", 0, 0, 0.4001], ["Ni", "4i", 0, 0.5, 0.1005], ["Ni", "4i", 0, 0.5, 0.3002], ["Zn", "1c", 0.5, 0.5, 0], ["Al", "2h", 0.5, 0.5, 0.1997], ["Al", "2h", 0.5, 0.5, 0.4001]], "relaxed_in": "r²SCAN", "starting_structure": "a calculated one from the Alexandria database"}, "values": {"magnetic_order": "ferromagnetic", "kind_of_order_is_decided_in_this_method": true, "net_moment_μB_per_formula_unit": 5.03, "magnetisation_T": 0.27, "site_moments_μB": {"Ni1": 0.5, "Ni2": 0.36, "Ni3": 0.39, "Ni4": 0.37, "Ni5": 0.44, "Ni6": 0.37, "Al1": -0.03, "Al2": -0.03}, "spin_polarisation_at_fermi_level_percent": -59, "list_of_orders": [{"order": "parallel spins", "energy_meV_per_magnetic_atom": 0}, {"order": "spins opposed in all of the Ni3–Ni4 pairs at 3.52 Å and none of the Ni4–Ni4 pairs at 3.53 Å (0.4 μB on only 73% of the Ni)", "energy_meV_per_magnetic_atom": 10.3}, {"order": "spins opposed in none of the Ni3–Ni4 pairs at 3.52 Å and 1/5 of the Ni4–Ni4 pairs at 3.53 Å (0.4 μB on only 73% of the Ni)", "energy_meV_per_magnetic_atom": 11.2}]}, "ground_state": {"method": "r²SCAN", "program": "dft", "energy_above_hull_meV_per_atom": 5}, "notes_on_the_results": {"notes": ["By their coarse meshes of k-points, the list's energies can be several meV off.", "The polarisation is averaged over about 0.1 eV, and is negative since it favours the minority spin.", "This is the lowest state found from 49 collinear starts. The list's distances and energies, per Ni, are from rougher runs with fewer k-points, on the structure relaxed from parallel spins. With the two compared states relaxed and with the full k-points, the best other state lies 10.2 meV per Ni higher. The list leaves out the state without moments, which lies at +32."]}}